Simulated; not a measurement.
{"formula": "Cs2ScV3F12", "space_group": "R-3m", "property": "Bader charges", "method": {"name": "r²SCAN+U (U = 1 eV on V), with Bader's analysis of the density", "program": "our DFT code", "known_error": "In our tests on over 100 crystals, our DFT code's and VASP's mean charges of an element differed by 0.01 e in the median, and by about 0.3 e at most, in perchlorates, where our DFT code's match a calculation with all the electrons."}, "notes": ["A Bader charge is not an oxidation state: in a salt it's usually smaller, and in an alloy it also counts how the atoms share the space.", "Our own script averages the atoms' charges, and gives any maximum of the density on a bond between two like atoms of a non-metal or metalloid to those atoms.", "Electrons between the atoms, as in an electride, count as an atom's unless the density has a maximum there.", "The remaining notes are on the crystal's structure and ground state.", "r²SCAN+U can choose the wrong magnetic order, or give one to a crystal that really has none."], "caution": "The crystal's structure or ground state is in some doubt; see the notes after the results.", "structure": {"cell": {"a": 7.45, "c": 18.659}, "sites": [["Cs", "6c", 0, 0, 0.379], ["Sc", "3a", 0, 0, 0], ["V", "9d", 0.5, 0, 0.5], ["F", "18h", 0.1292, 0.8708, 0.94], ["F", "18h", 0.1288, 0.8712, 0.191]], "relaxed_in": "r²SCAN+U (U = 1 eV on V)", "starting_structure": "a calculated one from the Alexandria database"}, "values": {"mean_charges_e": {"Cs": 0.95, "Sc": 2.24, "V": 1.81, "F": -0.8}, "mean_basin_volumes_Å3": {"Cs": 39.7, "Sc": 8.0, "V": 9.2, "F": 15.3}}, "ground_state": {"method": "r²SCAN+U", "program": "our DFT code", "energy_above_hull_meV_per_atom": 0, "magnetic_order": "ferromagnetic", "kind_of_order_is_decided_in_this_method": false}, "notes_on_the_results": {"notes": ["The remaining notes are on the crystal's structure and ground state.", "The magnetic order is undecided, since the lowest states are too close to rank with confidence.", "The crystal comes out as a metal with its U, which suits insulators: a U favours moments, and an order of charges or orbitals that would open a gap can be missed."]}, "run_times": {"this_property": ["Our DFT code, r²SCAN+U single point with Bader charges (18 atoms, 400 k-points, spin-polarised): 57 s on 16 vCPUs (Intel Xeon)."]}}